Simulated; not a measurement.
{"formula": "Na2Cr2O7", "space_group": "P-1", "property": "Bader charges", "method": {"name": "r²SCAN, with Bader's analysis of the density", "program": "our DFT code", "known_error": "In our tests on over 100 crystals, our DFT code's and VASP's mean charges of an element differed by 0.01 e in the median, and by about 0.3 e at most, in perchlorates, where our DFT code's match a calculation with all the electrons."}, "notes": ["Sites are numbered by element in the order of the structure's list, and are given only where an element's atoms differ by 0.05 e or more.", "A Bader charge is not an oxidation state: in a salt it's usually smaller, and in an alloy it also counts how the atoms share the space.", "Our own script averages the atoms' charges, and gives any maximum of the density on a bond between two like atoms of a non-metal or metalloid to those atoms.", "The remaining notes are on the crystal's structure and ground state.", "In a chromate or an alkali metal's vanadate, the gap in r²SCAN can be too wide, as four were by 15 to 23% in our tests."], "caution": "The crystal's structure or ground state is in some doubt; see the notes after the results.", "values": {"mean_charges_e": {"Na": 0.91, "Cr": 2.19, "O": -0.89}, "charges_of_unlike_sites_e": {"O1": -0.89, "O2": -0.87, "O3": -0.84, "O4": -0.87, "O5": -1.01, "O6": -0.84, "O7": -0.89}, "mean_basin_volumes_Å3": {"Na": 8.9, "Cr": 7.2, "O": 17.6}}, "structure": {"cell": {"a": 6.95, "b": 6.969, "c": 7.322, "alpha": 62.74, "beta": 85.12, "gamma": 82.86}, "sites": [["Na", "2i", 0.128, 0.2312, 0.3317], ["Na", "2i", 0.3404, 0.3855, 0.7456], ["Cr", "2i", 0.156, 0.7489, 0.2434], ["Cr", "2i", 0.3666, 0.8709, 0.8033], ["O", "2i", 0.0021, 0.3905, 0.7779], ["O", "2i", 0.0618, 0.8926, 0.3542], ["O", "2i", 0.2457, 0.7144, 0.7612], ["O", "2i", 0.3325, 0.5828, 0.3727], ["O", "2i", 0.2468, 0.9244, 0.0008], ["O", "2i", 0.3714, 0.1049, 0.6076], ["O", "2i", 0.4176, 0.2416, 0.1229]], "relaxed_in": "r²SCAN", "starting_structure": "a calculated one from the Materials Project"}, "ground_state": {"method": "r²SCAN", "program": "our DFT code", "energy_above_hull_meV_per_atom": 0, "magnetic_order": "none"}, "notes_on_the_results": {"notes": ["The remaining notes are on the crystal's structure and ground state.", "The crystal's relaxation moved far from the starting structure."]}, "run_times": {"this_property": ["Our DFT code, r²SCAN single point with Bader charges (22 atoms, 140 k-points): 33 s on 16 vCPUs (AMD EPYC)."]}}